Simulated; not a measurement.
{"property": "segregation of a dopant, solute or vacancy to a planar fault", "host": "Au", "host_structure": "fcc", "fault": "coherent twin boundary on (1 1 1)", "guest": "Rh on a site of Au", "series": ["Guests on sites of Au at the coherent twin boundary on (1 1 1) in fcc Au"], "definition": "A segregation energy is that of the cell with the guest at a site, less that with it at the reference, 7.2 Å from the fault's middle. A negative one means that the fault binds the guest.", "method": "r²SCAN, with plane waves and PAW, in a fixed periodic cell of 168 sites, in which the faults lie 17 Å apart and the guest 10.1 Å from its images. The learned potential PET-MAD, which knows no charge, relaxed 12 starts, with the guest or its neighbours pushed off each site. r²SCAN relaxed every atom, from each ideal site, keeping each start's symmetry. The plane waves faded out smoothly about a cutoff of 450 eV, with Gaussian smearing of 0.2 eV, and energies are taken to zero width. It was relaxed on 4×4×1 k-points, and its energy is on 6×6×2. The DFT code's search for lower electronic states ran on each final structure, on the coarser mesh, and included magnetic ones. PBEsol and RPBE repeated the main sites as single points on r²SCAN's structures, at 360 and 360 eV. The structures were scaled by 0.990 for PBEsol and 1.018 for RPBE, which brings the pure host to that functional's own volume. There is no spin–orbit coupling, and no vibration or temperature. Neighbours are listed out to 3.56 Å, or to 1.22 times the nearest one's distance if that is more.", "known_errors": "No segregation energy has been checked directly. The changes that they imply in an intrinsic fault's energy missed their check against four measured alloys of Cu and Ag, with 5 to 10% of solute: all fell, as measured, but the median error was 75% (8 mJ/m²), and the three of Cu fell too far. Wider or longer cells, or denser k-meshes, moved the energies of ten substitutional solutes in nonmagnetic elemental metals by 0.005 eV (5%) on average, and at most by 0.02. Larger cells weren't tried in compounds. A search with three times the starts and no symmetry changed one of 13 cases drawn at random, none of them an interstitial, by over 0.01 eV. That was Ni in TiN, by 0.06, which can leave its site in several directions. A metal's expansion is an estimate, corrected by the finer mesh's stress and a guessed stiffness, and can differ by 0.05 Å from its relaxed structure's.", "segregation_energy_on_the_site_nearest_the_fault's_middle_eV": {"r2SCAN": 0.065, "PBEsol": 0.071, "RPBE": 0.054}, "agreement": "The methods agree on the sign. They span 0.017, or 27% of their mean size.", "lowest_site_near_the_fault": {"height_ang": -2.39, "segregation_energy_eV": {"r2SCAN": 0.039, "PBEsol": 0.044, "RPBE": 0.034}}, "sites": [{"height_ang": 0.0, "segregation_energy_eV": {"r2SCAN": 0.065, "PBEsol": 0.071, "RPBE": 0.054}, "r2SCAN": {"without_the_guest": {"stacking": "hexagonal", "neighbours_ang": "6 Au at 2.916, 6 Au at 2.927", "bader_charge_e": 0.0}, "neighbours_ang": "6 Au at 2.879, 6 Au at 2.886", "move_off_the_site_ang": 0.0, "bader_charge_e": 0.14, "segregation_on_the_coarser_mesh_eV": 0.032}}, {"height_ang": -2.39, "segregation_energy_eV": {"r2SCAN": 0.039, "PBEsol": 0.044, "RPBE": 0.034}, "r2SCAN": {"without_the_guest": {"stacking": "cubic", "neighbours_ang": "9 Au at 2.916, 3 Au at 2.927", "bader_charge_e": 0.0}, "neighbours_ang": "3 Au at 2.868, 6 Au at 2.879, 3 Au at 2.889", "move_off_the_site_ang": 0.01, "bader_charge_e": 0.14, "segregation_on_the_coarser_mesh_eV": 0.022}}, {"height_ang": -4.78, "segregation_energy_eV": {"r2SCAN": 0.006}, "r2SCAN": {"without_the_guest": {"stacking": "cubic", "neighbours_ang": "12 Au at 2.917", "bader_charge_e": 0.0}, "neighbours_ang": "6 Au at 2.874, 6 Au at 2.879", "move_off_the_site_ang": 0.0, "bader_charge_e": 0.14, "segregation_on_the_coarser_mesh_eV": 0.003}}, {"height_ang": -7.16, "role": "the reference", "stands_at_eV": 0.0, "r2SCAN": {"without_the_guest": {"stacking": "cubic", "neighbours_ang": "12 Au at 2.917", "bader_charge_e": 0.0}, "neighbours_ang": "6 Au at 2.874, 6 Au at 2.880", "move_off_the_site_ang": 0.0, "bader_charge_e": 0.14}}], "change_in_the_fault's_energy_for_each_percent_of_those_sites_mJ_per_m2": {"about": "It's an estimate for dilute guests spread at random, with no segregation. One part sums the energies on the 3 atomic planes of Au nearest the fault, and is uncertain by about 0.4, from the reference alone. The other is from the clean fault's energies in the DFT code under biaxial strains of ±2%, as each per cent changes the lattice by −0.079%, taken as alike along all axes.", "r2SCAN": 2.5, "its_parts": {"from_the_sites": 3.1, "from_the_lattice": -0.6}}, "relaxation_volume_at_the_reference_from_the_cell's_pressure_r2SCAN_ang3": -4.2, "clean_fault_r2SCAN": {"energy_mJ_per_m2": 15.0, "expansion_along_the_normal_ang": 0.02, "volume_for_each_site_ang3": 17.57}, "perfect_crystal_r2SCAN": {"space_group": "Fm-3m (225)", "unstrained_cell_to_which_the_indices_refer": {"a_ang": 4.124, "b_ang": 4.124, "c_ang": 4.124, "alpha": 90.0, "beta": 90.0, "gamma": 90.0}, "bulk_modulus_at_fixed_shape_and_sites_GPa": 154}, "structures_r2SCAN": {"about": "The atoms are those nearest the guest, in Å from it, with z along the fault's normal.", "cell_ang": [[8.749, -5.051, 0.0], [0.0, 10.103, 0.0], [0.0, 0.0, 33.4]], "at_a_height_of_0.0_ang": ["Rh 0.000 0.000 0.000", "Au 1.435 2.495 0.000", "Au 2.879 -0.005 0.000", "Au -1.443 -2.491 0.000", "Au 1.443 -2.491 0.000", "Au -2.879 -0.005 0.000", "Au -1.435 2.495 0.000", "Au 1.438 0.830 -2.360", "Au 1.438 0.830 2.360", "Au 0.000 -1.661 -2.360", "Au 0.000 -1.661 2.360", "Au -1.438 0.830 -2.360", "Au -1.438 0.830 2.360", "Au -2.931 -1.692 -2.394", "Au -2.931 -1.692 2.394", "Au 2.931 -1.692 -2.394", "Au 2.931 -1.692 2.394", "Au 0.000 3.384 -2.394", "Au 0.000 3.384 2.394", "Au 2.905 3.364 -2.383", "Au 2.905 3.364 2.383", "Au 4.366 0.834 -2.383", "Au 4.366 0.834 2.383", "Au -1.460 -4.198 -2.383", "Au -1.460 -4.198 2.383", "Au 1.460 -4.198 -2.383", "Au 1.460 -4.198 2.383", "Au -4.366 0.834 -2.383", "Au -4.366 0.834 2.383", "Au -2.905 3.364 -2.383"], "at_the_reference": ["Rh 0.000 0.000 0.000", "Au 1.438 0.830 -2.346", "Au 0.000 -1.661 -2.346", "Au -1.438 0.830 -2.346", "Au -1.438 -0.830 2.347", "Au 1.438 -0.830 2.347", "Au 0.000 1.660 2.347", "Au 1.440 2.494 0.000", "Au 2.880 0.000 0.000", "Au -1.440 -2.494 0.000", "Au 1.440 -2.494 0.000", "Au -2.880 0.000 0.000", "Au -1.440 2.494 0.000", "Au 2.933 1.693 2.384", "Au -2.933 -1.693 -2.382", "Au 0.000 -3.387 2.384", "Au 2.933 -1.693 -2.382", "Au -2.933 1.693 2.384", "Au 0.000 3.387 -2.382", "Au 2.904 3.364 -2.370", "Au 4.365 0.833 -2.370", "Au -1.459 -0.842 -4.746", "Au -1.462 -4.197 -2.370", "Au 1.459 -0.842 -4.746", "Au 1.462 -4.197 -2.370", "Au -4.365 0.833 -2.370", "Au -2.904 3.364 -2.370", "Au 0.000 1.684 -4.746", "Au 1.459 0.842 4.747", "Au -4.365 -0.833 2.371"]}, "run_times": ["r²SCAN relaxation of the perfect crystal, in the DFT code (1 atoms): 12 s on 8 vCPUs (AMD EPYC).", "r²SCAN relaxation of a fault, with single points of it and of the perfect crystal, in the DFT code, in which at least one calculation stopped for want of memory (14 atoms): 429 s on 16 vCPUs (AMD EPYC).", "a search of a guest's sites and forms on the learned potential PET-MAD (168 atoms): 41 s on 16 vCPUs (AMD EPYC).", "r²SCAN runs of the wide cell without a guest, in the DFT code, 2 runs (168 atoms): 59 to 431 s each on 16 vCPUs (AMD EPYC, AMD EPYC 9R45).", "r²SCAN relaxation and single point of a guest at one site, in the DFT code, 4 runs (168 atoms): 2,248 to 3,652 s each on 16 vCPUs (AMD EPYC, Intel Xeon, Intel Xeon 6975P-C).", "PBEsol search for the perfect crystal's volume, in the DFT code (1 atoms): 5 s on 8 vCPUs (AMD EPYC).", "PBEsol single points on r²SCAN's structures, in the DFT code, 3 runs (168 atoms): 1,004 to 1,374 s each on 16 vCPUs (AMD EPYC 9755, Intel Xeon).", "RPBE search for the perfect crystal's volume, in the DFT code (1 atoms): 5 s on 8 vCPUs (AMD EPYC).", "RPBE single points on r²SCAN's structures, in the DFT code, 3 runs (168 atoms): 551 to 1,346 s each on 16 vCPUs (AMD EPYC, Intel Xeon)."]}